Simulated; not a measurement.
{"formula": "La2O3", "space_group": "P-3m1", "property": "point defect", "of": {"defect": "Co on La's site"}, "method": {"name": "HSE06 supercell at one k-point, with the atoms relaxed from where r²SCAN left them after a search in PBEsol, and corrected for its size, with r²SCAN's changes of energy in a larger supercell of 120 atoms", "program": "VASP 6.6.1, with our DFT code for the band gap and the permittivities, and pydefect 0.10.1 for the correction", "known_error": "Twelve levels of V to Ni in five semiconductors, none an oxide or halide, lay 0.2 eV too near the valence band on average and up to 0.75; those tests had no larger supercell and no relaxation in the hybrid."}, "notes": ["Charges from +4 to −4 were calculated, in a supercell of 60 atoms whose images lie 10.0 Å apart. There, at one mean-value k-point, away from Γ, VASP relaxed 54 defect structures with PBEsol, and then, with r²SCAN, the best at each charge that the defect held. A relaxation stops, often at its first step in the second functional, once it is predicted to gain under 4 meV more in the first or 8 meV in the second, and that gain is counted. One that runs out of steps may have up to 50 meV left. The size correction (after Kumagai and Oba) uses a static permittivity of 26 to 27 by axis.", "An electron that might trap itself beside it wasn't sought. Places off the site weren't searched at a charge of 0, and so small an ion may lie lower at one. Only the nearest neighbours are listed, so longer bonds may be left out.", "The remaining notes are on the crystal's structure and ground state.", "The gap in r²SCAN is typically 20 to 30% too narrow, by our tests."], "caution": "Some of these results are doubtful; see the notes after them.", "structure": {"cell": {"a": 3.935, "c": 6.126}, "sites": [["La", "2d", "1/3", "2/3", 0.2461], ["O", "1a", 0, 0, 0], ["O", "2d", "1/3", "2/3", 0.6461]], "relaxed_in": "r²SCAN", "starting_structure": "a calculated one from the Materials Project"}, "values": {"host_band_gap_eV": 5.28, "stable_charges": null, "transition_levels": [{"charges": "+3/+1", "above_valence_band_eV": null, "below_conduction_band_eV": null}, {"charges": "+1/0", "above_valence_band_eV": 0.94, "below_conduction_band_eV": 4.34}, {"charges": "0/-1", "above_valence_band_eV": 2.02, "below_conduction_band_eV": 3.25}, {"charges": "-1/-2", "above_valence_band_eV": 4.44, "below_conduction_band_eV": 0.84}, {"charges": "-2/-3", "above_valence_band_eV": 4.71, "below_conduction_band_eV": 0.57}], "capture_of_a_carrier": {"charge_before": 0, "captures": "electron", "zero_phonon_line_eV": 3.25, "relaxation_energy_eV": 1.23, "mean_phonon_energy_meV": 69, "huang_rhys_factor": 17.7, "classical_barrier_to_nonradiative_capture_eV": 0.84, "emission_peak_if_radiative_eV": 2.03, "emission_width_at_300_K_eV": 0.74}}, "ground_state": {"method": "r²SCAN", "program": "our DFT code", "energy_above_hull_meV_per_atom": 0, "magnetic_order": "none"}, "notes_on_the_results": {"notes": ["VASP then relaxed the perfect cell and nine of the defect's structures in HSE06, on the same lattice. The perfect cell's atoms moved by up to 0.01 Å, which gained 0.01 eV, and the defect's structures were given the same moves beforehand. The valence-band top is the perfect cell's highest level, moved by r²SCAN's step from its k-point to the true top. The gap of 5.28 eV is HSE06's by our DFT code on r²SCAN's structure, less the 0.01 eV by which relaxing narrowed it at the cell's k-point.", "The study in r²SCAN has these doubts. The closed shell at a charge of +2 came out unstable beside a stable open one, from whose structure it wasn't started. So a lower form or spin of it may have been missed, and its energy and levels aren't settled. The hybrid started only from its structures, so a level beside a charge of +2 isn't settled here either.", "With r²SCAN, VASP also relaxed the states that are stable or nearly so in a larger supercell, of 120 atoms whose images lie 13.6 Å apart, and corrected them likewise. That changed their energies by −0.09 eV at +4, −0.06 eV at +3, −0.07 eV at +2, −0.01 eV at +1, +0.06 eV at 0, +0.07 eV at −1, +0.07 eV at −2, +0.13 eV at −3 and +0.21 eV at −4. HSE06 wasn't run in that cell, and its energies at those charges are given the same changes.", "As the Fermi level rises through the gap, the defect's charge seems to go from +3 to +1, then 0, then −1, then −2, then −3. (+3/+1) isn't settled, and came out 0.65 eV above the valence-band top and 4.63 eV below the conduction-band bottom. It takes more than one electron at once (negative U), and there the charge +2 lies 0.95 eV higher. (+1/0) lies 0.94 eV above the valence-band top and 4.34 eV below the conduction-band bottom. (0/−1) lies 2.02 eV above the valence-band top and 3.25 eV below the conduction-band bottom. (−1/−2) lies 4.44 eV above the valence-band top and 0.84 eV below the conduction-band bottom. (−2/−3) lies 4.71 eV above the valence-band top and 0.57 eV below the conduction-band bottom.", "Counting from the valence-band top, the study from r²SCAN's energies, in HSE06's gap of 5.29 eV on r²SCAN's structure, has (+4/+3) at 0.13 eV; (+3/+1) at 0.60 eV; (+1/0) at 1.56 eV; (0/−1) at 2.43 eV; (−1/−2) at 4.15 eV; (−2/−3) at 4.52 eV; (−3/−4) at 5.10 eV. Not all of that study's levels are settled.", "At a charge of 0, with four unpaired electrons and 79% of the atoms' spin on one Co, it has 4 O at 1.81 to 1.95 Å, where La had 7 O at 2.36 to 2.73 Å (of which 3 O are now 3.48 to 3.56 Å away), and lies 0.7 Å off the site. At a charge of −1, with three unpaired electrons and 92% of the atoms' spin on one Co, it has 4 O at 1.99 to 2.13 Å, where La had 7 O at 2.36 to 2.73 Å (of which 3 O are now 3.55 Å away), and lies 0.8 Å off the site. At a charge of +1, with five unpaired electrons and 67% of the atoms' spin on one Co, it has 4 O at 1.79 to 1.84 Å, where La had 7 O at 2.36 to 2.73 Å (of which 3 O are now 3.62 Å away), and lies 0.8 Å off the site. At a charge of −2, with two unpaired electrons and 96% of the atoms' spin on one Co, it has 4 O at 2.13 to 2.22 Å, where La had 7 O at 2.36 to 2.73 Å (of which 3 O are now 3.65 to 3.68 Å away), and lies 1.0 Å off the site, and one O atom has moved 0.7 Å away from the defect's site. At a charge of −3, with one unpaired electron and 86% of the atoms' spin on one Co, it has 3 O at 1.88 to 2.83 Å, where La had 7 O at 2.36 to 2.73 Å (of which 4 O are now 3.11 to 3.94 Å away), and lies 1.2 Å off the site, and one O atom has moved 1.1 Å away from the defect's site.", "At a charge of +4 it can rearrange, but the best such structure that was found misses being stable by 0.48 eV where it comes nearest: it has 5 O at 1.65 to 2.67 Å, where La had 7 O at 2.36 to 2.73 Å (of which 2 O are now 3.38 to 3.67 Å away), and lies 0.7 Å off the site, and one O atom has moved 1.5 Å towards the defect's site.", "The defect's own relaxation in HSE06 gained 0.14 eV at +4, 0.08 eV at +3, 0.05 eV at +2, 0.03 eV at +1, 0.02 eV at 0, 0.04 eV at −1, 0.09 eV at −2, 0.05 eV at −3 and 0.05 eV at −4.", "At a charge of 0 the defect can capture an electron from the conduction-band bottom, which frees 3.25 eV. The atoms then move, by 3.2 amu^½ Å in mass-weighted distance, and give 1.23 eV to phonons, so the emission peaks at 2.03 eV. Of that relaxation, 0.39 eV is the correction for the cell's size, mostly for the ions' polarisation beyond it. The motion and its forces are only those within the cell. By the forces that set off that motion, the phonons' mean energy is 69 meV, and so the Huang–Rhys factor is 18. That makes the band 0.69 eV wide at half its height in the cold, and 0.74 eV at 300 K. The two states' parabolas cross 0.84 eV up, which is the classical barrier to capture without light. Any error in HSE06's gap passes into these energies. Stiff modes rule the phonons' mean energy, so the Huang–Rhys factor is a lower bound. This isn't the light of a transition within Co's own d or f shells, which wasn't calculated. In our one test, HSE06 put the emission of C in GaN 0.6 eV too low.", "Where Co has a partly filled d or f shell, its levels are less sure, since its starting structures and spins are r²SCAN's, and a hybrid too can misplace such a shell. Much of the conduction-band bottom lies on La, whose 4f levels r²SCAN misplaces, so the defect's levels are less sure than usual.", "HSE06 often makes so wide a gap too narrow, by a few tenths of an eV or, in the widest, by over 2 eV, so levels may lie further from one edge or both than is given, and one just inside the true gap may be missed."]}, "run_times": {"this_property": ["Our DFT code, r²SCAN single point (5 atoms, 144 k-points): 5 s on 4 vCPUs (AMD EPYC).", "Our DFT code, HSE06 single point with band energies (5 atoms, 75 k-points, bands at 7 k-points): 27 s on 16 vCPUs (AMD EPYC).", "Our DFT code, r²SCAN single point with band energies (5 atoms, 288 k-points, bands at 4 k-points): 5 s on 4 vCPUs (AMD EPYC).", "Our DFT code, r²SCAN DFPT Γ-point phonons, permittivity and Born charges with their ground state (5 atoms, 144 k-points, further k-points of its own for the field's response): 17 s on 4 vCPUs (AMD EPYC).", "pydefect, finite-size charge corrections, 83 runs: 1 to 3 s each on 4 vCPUs, summing to 3.0 min.", "Its runs, timed or not, include those on the perfect crystal, and the semilocal search for the defect's structures."]}}